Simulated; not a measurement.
{"formula": "LiNpCu2P2", "space_group": "P-3m1", "property": "Bader charges", "method": {"name": "r²SCAN, with Bader's analysis of the density", "program": "our DFT code", "known_error": "In our tests on over 100 crystals, our DFT code's and VASP's mean charges of an element differed by 0.01 e in the median, and by about 0.3 e at most, in perchlorates, where our DFT code's match a calculation with all the electrons."}, "notes": ["A Bader charge is not an oxidation state: in a salt it's usually smaller, and in an alloy it also counts how the atoms share the space.", "Our own script averages the atoms' charges, and gives any maximum of the density on a bond between two like atoms of a non-metal or metalloid to those atoms.", "Electrons between the atoms, as in an electride, count as an atom's unless the density has a maximum there.", "The values leave out spin–orbit coupling.", "The remaining notes are on the crystal's structure and ground state.", "A partly filled 5f shell has several states in r²SCAN, and a calculation can end in one that is up to 0.1 eV per atom above the lowest, with another gap and another ranking of the magnetic orders. In our tests, r²SCAN's volumes for metals with moments on uranium, plutonium or americium ran from 6% too small to 15% too large.", "The ground state's moments on neptunium are the spins alone, without the orbital moments that spin–orbit coupling brings. The real moments on neptunium, and their order, may be quite different, and in many such metals they vanish.", "DFT can miss strong correlation in the 5f bands of neptunium, so the real states at the Fermi level may be quite different.", "r²SCAN can give a metal moments that are too large, or that the real one lacks, and can choose the wrong order."], "structure": {"cell": {"a": 3.986, "c": 6.658}, "sites": [["Li", "1a", 0, 0, 0], ["Np", "1b", 0, 0, 0.5], ["Cu", "2d", "1/3", "2/3", 0.1602], ["P", "2d", "1/3", "2/3", 0.7669]], "relaxed_in": "r²SCAN", "starting_structure": "a calculated one, made by putting other elements into a structure from the Materials Project or the Crystallography Open Database and relaxing it with the learned potential PET-OMat"}, "values": {"mean_charges_e": {"Li": 0.86, "Np": 1.55, "Cu": 0.05, "P": -1.25}, "mean_basin_volumes_Å3": {"Li": 3.1, "Np": 20.4, "Cu": 13.4, "P": 20.7}}, "ground_state": {"method": "r²SCAN", "program": "our DFT code", "energy_above_hull_meV_per_atom": 0, "magnetic_order": "ferromagnetic"}, "run_times": {"this_property": ["Our DFT code, r²SCAN single point with Bader charges (6 atoms, 1,176 k-points, spin-polarised): 1.9 min on 4 vCPUs (Intel Xeon)."]}}